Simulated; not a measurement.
{"formula": "Ag7MnF12", "space_group": "P-1", "property": "band gap", "method": {"name": "HSE06, without phonons or spin–orbit coupling", "program": "dft", "known_error": "In our tests on 44 magnetic insulators of 3d metals, HSE06 missed the measured gap, mostly an edge of absorption, by 0.7 eV on average, and was usually too wide."}, "notes": ["Those differ slightly, which adds to the error of any difference between the runs, and can by itself fail a check.", "The least direct gap is taken within one spin.", "HSE06's band edges were sought on its k-mesh, at points where the ground state's bands lie at or near their edges, and where its own levels pointed to a narrower gap. So a place that symmetry doesn't fix is usually taken from those bands, and is only rough.", "HSE06 can hold up moments and open a false gap in a compound that is really a metal, as many with one d electron or a mixed valence are.", "Coordinates of k are in the reciprocal axes of the conventional cell.", "The remaining notes are on the crystal's structure and ground state.", "r²SCAN+U can choose the wrong magnetic order, or give one to a crystal that really has none."], "caution": "The crystal's structure or ground state is in some doubt; see the notes after the results.", "values": {"band_gap_eV": 0.39, "gap_type": "indirect", "valence_top_at": "zone-boundary point k = (0.5, −0.5, 0.5)", "conduction_bottom_at": "zone-boundary point k = (0, 0.5, 0)", "least_direct_gap_eV": 0.51, "least_direct_gap_at": "near k = (0.19, −0.62, 0.17)", "sizes_of_the_largest_moments_within_atomic_spheres_μB": {"Mn": 2.58, "Ag": 0.25, "F": 0.1}}, "structure": {"cell": {"a": 5.823, "b": 7.128, "c": 8.359, "alpha": 111.8, "beta": 99.31, "gamma": 113.72}, "sites": [["Ag", "1a", 0, 0, 0], ["Ag", "2i", 0.2206, 0.5144, 0.3829], ["Ag", "2i", 0.373, 0.578, 0.8911], ["Ag", "2i", 0.546, 0.0366, 0.7711], ["Mn", "1b", 0, 0, 0.5], ["F", "2i", 0.2068, 0.8211, 0.8748], ["F", "2i", 0.0126, 0.2705, 0.5218], ["F", "2i", 0.1021, 0.1255, 0.7507], ["F", "2i", 0.3504, 1.1138, 0.5219], ["F", "2i", 0.5402, 0.681, 0.7043], ["F", "2i", 0.2754, 0.5492, 0.1205]], "relaxed_in": "r²SCAN+U (U = 1.7 eV on Mn)", "starting_structure": "a calculated one from the Alexandria database"}, "ground_state": {"method": "r²SCAN+U", "program": "dft", "energy_above_hull_meV_per_atom": 25, "band_gap_eV": 0.0, "magnetic_order": "ferromagnetic"}, "notes_on_the_results": {"notes": ["Both edges belong to the majority spin.", "The remaining notes are on the crystal's structure and ground state.", "The crystal's relaxation moved far from the starting structure.", "Another structure of this formula, one from Alexandria in space group P-1 too but with its atoms arranged differently, lies 6 meV per atom below the crystal.", "The ground state's Fermi level lies about 0.2 eV below a gap of about 0.6 eV, with 1 hole between them for every 20 atoms.", "The crystal comes out as a metal with its U, which suits insulators: a U favours moments, and an order of charges or orbitals that would open a gap can be missed."]}, "run_times": {"this_property": ["HSE06 single point with band energies, 2 runs (20 atoms, 60 k-points, spin-polarised): 2.3 min (bands at 14 k-points) and 2.5 min (bands at 11 k-points) on 16 vCPUs (AMD EPYC).", "PBEsol+U single point, 6 runs (20 atoms, 12 k-points, spin-polarised): 11 to 16 s each on 4 vCPUs (AMD EPYC), summing to 84 s.", "PBEsol+U search for the lowest filling of the orbitals (20 atoms, 12 k-points, spin-polarised, light settings): 18 s on 4 vCPUs (AMD EPYC).", "HSE06 single point with band energies (20 atoms, 60 k-points, bands at 11 k-points, spin-polarised): 16 min on 16 vCPUs (AMD EPYC).", "Together these used 5.8 vCPU-hours."]}}